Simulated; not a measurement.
{"formula": "Zr8Fe3Cu", "space_group": "C222", "property": "electric field gradients and quadrupole couplings", "method": {"name": "r²SCAN", "program": "dft", "known_error": "In our tests on 74 crystals, none a known magnet or with a U, 83 quadrupole couplings lay typically 10% from the measured ones, but small ones can be far off, and in four salts with nearly degenerate d orbitals Fe's Mössbauer splittings were mostly 1.6 to 3 times too large."}, "notes": ["The gradients are for atoms at rest. Vzz is the tensor's principal value of largest size. A coupling is the size of eQVzz/h, for the isotope's tabulated quadrupole moment Q (Stone, IAEA, INDC(NDS)-0833, 2021). A site's number counts its element's sites in the structure's order.", "The gradients are those of the magnetic state, whose order, uneven filling of the orbitals or slight distortion can give a site a gradient or an asymmetry that the structure's symmetry forbids. Where it makes a site's atoms differ, the largest is given. An NQR line leaves out the hyperfine field of that order, which would split it.", "The remaining notes are on the crystal's structure and ground state.", "r²SCAN puts the magnetic metals Cr, Fe and Co too low in energy beside many of their compounds, so one that has been made can seem unstable, most of all where that element is among its competing phases.", "r²SCAN can give a metal moments that are too large, or that the real one lacks, and can choose the wrong order."], "caution": "Some of these results are doubtful; see the notes after them.", "values": {"sites": {"Zr1": {"Vzz_1e21_V_per_m2": -8.07, "asymmetry": 0.5, "isotope": "91Zr", "quadrupole_coupling_size_MHz": 34.4, "highest_NQR_line_MHz": 9.87}, "Zr2": {"Vzz_1e21_V_per_m2": -8.67, "asymmetry": 0.64, "isotope": "91Zr", "quadrupole_coupling_size_MHz": 36.9, "highest_NQR_line_MHz": 10.4}, "Zr3": {"Vzz_1e21_V_per_m2": -7.58, "asymmetry": 0.6, "isotope": "91Zr", "quadrupole_coupling_size_MHz": 32.3, "highest_NQR_line_MHz": 9.12}, "Fe1": {"Vzz_1e21_V_per_m2": -3.06, "asymmetry": 0.8}, "Fe2": {"Vzz_1e21_V_per_m2": -2.64, "asymmetry": 0.33}, "Fe3": {"Vzz_1e21_V_per_m2": 1.56, "asymmetry": 0.66}, "Cu": {"Vzz_1e21_V_per_m2": -1.22, "asymmetry": 0.38, "Vzz_axis": "along a (towards a neighbouring Fe)", "isotope": "63Cu", "quadrupole_coupling_size_MHz": 6.48, "highest_NQR_line_MHz": 3.31}}}, "structure": {"cell": {"a": 5.286, "b": 9.329, "c": 9.275}, "sites": [["Zr", "4k", 0.25, 0.25, 0.5845], ["Zr", "4k", 0.25, 0.25, 0.9133], ["Zr", "8l", 0.2477, 0.4144, 0.2481], ["Fe", "2a", 0, 0, 0], ["Fe", "2b", 0, 0.5, 0], ["Fe", "2c", 0.5, 0, 0.5], ["Cu", "2d", 0, 0, 0.5]], "relaxed_in": "r²SCAN", "starting_structure": "a calculated one, made by putting other elements into a structure from the Materials Project or the Crystallography Open Database and relaxing it with the learned potential PET-OMat"}, "ground_state": {"method": "r²SCAN", "program": "dft", "energy_above_hull_meV_per_atom": 93, "magnetic_order": "ferromagnetic"}, "notes_on_the_results": {"notes": ["By Löwdin's projections, Cu's d orbitals hold 9.61 electrons, and dxy + dx²−y² − (dxz + dyz)/2 − dz² is +0.01, with z along the axis of Vzz. These counts move charge from anions to cations, so they compare only between sites with like neighbours, and to about 0.03 electron. A positive imbalance makes Vzz more positive, but uneven p orbitals, which aren't counted, often outweigh it.", "At Zr1, Zr2, Zr3, Fe1, Fe2 and Fe3, a coarser mesh of k-points may change the gradient by up to a quarter, or by 0.04 × 10²¹ V/m² where it is small.", "Where the asymmetry is near 1, Vzz's sign and axis say little."]}, "run_times": {"this_property": ["r²SCAN single point with electric field gradients, 2 runs (12 atoms, spin-polarised): 98 s (384 k-points) and 3.2 min (864 k-points) on 16 vCPUs (AMD EPYC).", "r²SCAN single point (12 atoms, 384 k-points, spin-polarised): 2.0 min on 16 vCPUs (AMD EPYC).", "Together these used 1.8 vCPU-hours."]}}